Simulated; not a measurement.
{"property": "capture of carriers at a defect's level", "host": "3C-SiC", "formula": "SiC", "space_group": "F-43m", "defect": "Ga on a site of Si", "symbol": "Ga_Si", "level": "(0/-1)", "series": ["Capture at the levels of Ga_Si in 3C-SiC", "Capture at the (0/-1) level of Ga_Si in 3C-SiC, alone and with a neighbouring defect", "Capture at the (0/-1) level of defects on a site of Si in 3C-SiC", "Capture at the (0/-1) level of Ga on a group-IV site, in several hosts"], "method": "Every value is calculated by DFT, and not measured, in our plane-wave PAW DFT code. Each is under its method's name: the screened hybrid HSE06; DD-r²SCAN, which is r²SCAN with a share of 1/ε∞ = 0.153 of unscreened exact exchange; the middle-range hybrid HISS; or plain r²SCAN, whose gap is too narrow. The cell has 216 sites, on r²SCAN's lattice, with a shifted 2×2×2 k-mesh and smooth cutoffs centred on 390 eV (HSE06, DD-r²SCAN, HISS and r²SCAN). Each charge's start came from a search of many sites, shapes and spins in r²SCAN and HSE06. HSE06 relaxed those starts. To find two states that a downhill path joins, one charge's structure is then given the other charge and relaxed. Each method relaxed both states at those spins, and followed each along the line through the minima, with closed shells kept unpolarised. Lower electronic states were searched for at both minima's structures, and not at the other points. The points take a looser SCF tolerance than the default, which moved a test's energy by under 0.2 meV. Where the carrier leaves its orbital on the defect, the difference of the two curves is extended as a straight line. Levels have Kumagai and Oba's correction (Phys. Rev. B 89, 195205), and count from that method's own band edges. The ions beyond the cell are added, as a second vibration that a point charge displaces, to the relaxation energies, Huang–Rhys factors, light, barriers and cross-sections. Cross-sections follow Alkauskas, Yan and Van de Walle (Phys. Rev. B 90, 075202), on each method's anharmonic curves. All take HSE06's electron–phonon coupling with the bands within 26 meV of the edge, uncorrected for the cell's charge, and a point charge's Sommerfeld factor at HSE06's harmonic mean mass. That analysis is by our own code. There is no spin–orbit coupling, dispersion term, vibrational entropy or narrowing of the gap by vibrations.", "lab_check": {"result": "This kind missed most of the marks that were set before it was compared with measurements. Only its levels passed. The figures are HSE06's, mostly for Si, Ge and GaN, and no gate oxide or silicon nitride was checked.", "levels": "Passed in HSE06 and DD-r²SCAN, and missed in the other two. 55 of 57 were found, and missed by 0.13 eV on average (10% of the gap), and by up to 0.67. DD-r²SCAN's missed by 0.13, HISS's by 0.18 and r²SCAN's by 0.28. Differences within a host missed by 0.14 eV, which is 90% of their mean size, though those over 0.2 eV had the right sign in 93% of pairs. The only three in oxides (Ga₂O₃ and ZnO) were all about 0.4 eV too shallow (34 to 71% of their depth). HSE06's gaps of GaN and AlN are 8% too narrow, and the other hybrids' 5 to 16% too wide. Oxides' gaps may be further off.", "relaxation_energies": "Missed. 20 were too large by 0.17 eV on average (53% of the measured mean), as an offset and not a factor, and the other hybrids' were larger still. In GaN about 0.07 eV of that comes from how the measured ones are defined. Changes within a host were good to 28%, and those over 0.1 eV had the right sign in 96% of pairs. Ten phonon energies were 37% too low, largely as they leave out the ions beyond the cell.", "light": "Missed. All 16 energies were too low, by 0.45 eV on average (17%; DD-r²SCAN's missed by 12% and HISS's by 11%) and by up to 1.3 in ZnO, though changes over 0.2 eV within a host all had the right sign. Ten widths in GaN were within 11% on average, but their order was unreliable.", "cross_sections": "Missed badly. 30 of 44 got a value. The 16 that release under three times their relaxation energy were off by a median factor of 10, and by up to 10⁵. The other 14 were off by a median factor of about 6,000, and by up to 10¹⁰ or more, nearly all too low, as were all 7 at attractive centres.", "barriers": "Missed. The cross-sections' own had a value for only 11, which missed by 0.02 eV on average, or as much as their size. Of the 16 classical barriers on the curves, 8 were under 0.1 eV, and the rest were 0.12 to 2.3 eV. So a high barrier or a small cross-section here doesn't show that the real capture is slow."}, "known_error": "A random sample, of 69 levels of 25 defects, was repeated in HSE06 in a cell about twice as large, at one k-point. In gaps over 2 eV the levels moved by 0.3% of the gap on average, the relaxation energies by 1.5% of their mean and the barriers by 5% of theirs. In narrower gaps those were 1.3%, 7% and 27%, the last mostly in a few cases. Cross-sections typically moved under twofold, but at worst by over 10⁵ (in Ge). By the later, fuller set of those repeats, about one in nine distances between the minima, and one in seven Huang–Rhys factors, moved by 10% or more. Searching 26 crossings in all coordinates changed their barriers by about 20% of their mean, and lowered 5 by over 0.1 eV. In a small cell, VASP's HSE06 repeated 172 sums of the two relaxation energies to 0.3% of their mean in the wider gaps, and to 0.5% in the narrower. In one more it ended in another electronic state, and was 55% higher. A barrier that rests on an extended curve is rough. Searching 47 defects again, with three times the random moves, found a state that was over 0.1 eV lower at 5 of their 154 stable charges (3%), all in oxides.", "definitions": "Q is the mass-weighted distance along the straight line from the higher charge's minimum (x = 0) to the lower's (x = 1). A charge's relaxation energy is its energy at the other's structure above its own minimum. Its phonon energy is from the cell's curvature along Q about that minimum, and its Huang–Rhys factor counts the phonons in its relaxation. A barrier on the curves is the least classical energy at which the two states meet, with the carrier at its band's edge. Tunnelling or a crossing off the line can make a real activation energy far lower, and a repulsive centre's field adds to it. Marcus's is (released − λ)²/4λ, for the mean relaxation energy λ, where the two are within twofold. A capture is inverted if it releases more than the final charge's relaxation energy. Light's energies are vertical ones, between the level and that band's edge. They're given where they lie in the gap and both charges keep the carrier on the defect, and don't show that it glows. A width is at half height, for a Gaussian. It takes one vibration along the line for all those in the cell, and so is narrower than they would give wherever soft and stiff ones both take part. A cross-section is for direct capture by many phonons alone, into one final structure, and is the coefficient over √(3kT/m), with the density-of-states mass. It leaves out capture through excited or hydrogen-like states, other vibrations, Auger capture and light, so a real one can be far larger. The carrier is taken to be in its band, though many oxides trap holes by themselves. A host's atom between the sites, with an empty site beside it, has sometimes just swung aside by about 1 Å, with its bonds whole. A small v is a vacancy.", "band_gap_eV": {"HSE06": 2.23, "DD-r²SCAN": 2.6, "HISS": 2.75, "r²SCAN": 1.72}, "level_above_valence_band_eV": {"HSE06": 0.29, "DD-r²SCAN": 0.43, "HISS": 0.47}, "distance_between_the_minima_u½Å": {"HSE06": 0.85, "DD-r²SCAN": 0.91, "HISS": 1.22}, "longest_move_of_an_atom_Å": {"HSE06": 0.08, "DD-r²SCAN": 0.08, "HISS": 0.12}, "part_of_each_relaxation_energy_from_ions_beyond_the_cell_eV": 0.08, "states": [{"charge": 0, "net_spin_μB": 1, "structure_in_HSE06": "One Ga lies on a 4-fold site of Si, with 4 C at 1.97 to 2.14 Å.", "relaxation_is_a_rough_one_from_an_extended_curve_in": "HSE06, DD-r²SCAN and HISS", "relaxation_energy_eV": {"HSE06": 0.23, "DD-r²SCAN": 0.25, "HISS": 0.39}, "phonon_energy_meV": {"HSE06": 42, "DD-r²SCAN": 42, "HISS": 42}, "Huang_Rhys_factor": {"HSE06": 4.2, "DD-r²SCAN": 4.7, "HISS": 8.0}}, {"charge": -1, "net_spin_μB": 0, "structure_in_HSE06": "One Ga lies on a 4-fold site of Si, with 4 C at 2.00 Å.", "relaxation_energy_eV": {"HSE06": 0.35, "DD-r²SCAN": 0.38, "HISS": 0.56}, "phonon_energy_meV": {"HSE06": 57, "DD-r²SCAN": 57, "HISS": 55}, "Huang_Rhys_factor": {"HSE06": 5.3, "DD-r²SCAN": 5.9, "HISS": 9.4}}], "electron_capture": {"reaction": "Ga_Si(0) + e⁻ → Ga_Si(-1)", "centre": "neutral", "energy_released_eV": {"HSE06": 1.94, "DD-r²SCAN": 2.17, "HISS": 2.28}, "Marcus's_barrier_eV": {"HSE06": 2.36, "DD-r²SCAN": "over 2.5", "HISS": 1.72}, "emitted_light_eV": {"HSE06": 1.59, "DD-r²SCAN": 1.79, "HISS": 1.72}, "its_width_at_0_K_eV": {"HSE06": 0.39, "DD-r²SCAN": 0.41, "HISS": 0.46}, "doubts_on_the_cross_section": "In HSE06 the capture releases over three times its relaxation energy, where one vibration gives far too little, and other routes usually take over.", "direct_multiphonon_cross_section_at_300_K_cm²": {"HSE06": 3.1e-24, "DD-r²SCAN": "under 1e-24", "HISS": 3.7e-24}, "in_HSE06": {"coupling_eV_per_u½Å": 0.014, "coupling_taken_at": "Ga_Si(0)", "Sommerfeld_factor_at_300_K": 1.0, "coefficient_at_300_K_cm³_per_s": 6.5e-17, "cross_section_cm²": {"150 K": "under 1e-24", "450 K": 2.8e-23}, "its_activation_energy_near_300_K_eV": 0.11}}, "hole_capture": {"reaction": "Ga_Si(-1) + h⁺ → Ga_Si(0)", "centre": "attractive", "energy_released_eV": {"HSE06": 0.29, "DD-r²SCAN": 0.43, "HISS": 0.47}, "barrier_rests_on_an_extended_curve_in": "HSE06, DD-r²SCAN and HISS", "barrier_on_the_curves_eV": {"HSE06": 0.0, "DD-r²SCAN": 0.04, "HISS": 0.01}, "Marcus's_barrier_eV": {"HSE06": 0.0, "DD-r²SCAN": 0.01, "HISS": 0.0}, "absorbed_light_that_frees_the_carrier_eV": {"HSE06": 0.64, "DD-r²SCAN": 0.81, "HISS": 1.03}, "doubts_on_the_cross_section": "A value over 2.5e-14 cm² passes what s-wave scattering allows at 300 K, so it only shows that the capture is very fast.", "direct_multiphonon_cross_section_at_300_K_cm²": {"HSE06": 7.3e-13, "DD-r²SCAN": 4.5e-13, "HISS": 1.2e-12}, "its_range_among_the_hybrids_in_decades": 0.4, "in_HSE06": {"coupling_eV_per_u½Å": 0.11, "coupling_taken_at": "Ga_Si(0)", "Sommerfeld_factor_at_300_K": 11.0, "coefficient_at_300_K_cm³_per_s": 6.5e-06, "cross_section_cm²": {"150 K": 1.4e-12, "450 K": 4.8e-13}, "its_activation_energy_near_300_K_eV": -0.03}}, "agreement_between_methods": {"the_level_lies": {"in the gap's lower half": "HSE06, DD-r²SCAN and HISS"}, "the_lower_barrier_on_the_curves_is": {"the hole's": "HSE06, DD-r²SCAN and HISS"}, "the_electron's_capture_is": {"inverted": "HSE06, DD-r²SCAN and HISS"}, "the_hole's_capture_is": {"inverted": "HSE06, DD-r²SCAN and HISS"}, "range_of_λ_among_the_hybrids_as_percent_of_its_mean": 52}, "atoms_in_HSE06": {"orbital_that_takes_the_carrier": "By Löwdin's projections at x = 0.5 and one k-point, which can make like atoms differ, it has 30% on C4 (mostly p), 7% on Ga1 (mostly p), 5% on C6 (mostly p), 5% on C7 (mostly p) and 5% on C5 (mostly p), and 11% on the half of the atoms that is furthest from the defect.", "bonds_and_near_distances_that_change_most_Å_from_0_to_-1": ["C4–Ga1 2.135 → 2.000", "C3–Ga1 1.973 → 2.000", "C2–Ga1 1.973 → 2.000", "C1–Ga1 1.973 → 2.000", "Si2–C3 1.872 → 1.846", "Si1–C1 1.872 → 1.846"], "columns": "atom | place at x = 0, in Å from the defect's middle | move to x = 1, in Å | moments at x = 0 and 1, in μB | Bader charges likewise", "nearest_atoms": ["Ga1 | 0.00 0.00 0.00 | 0.04 -0.04 -0.04 | 0.07 0.00 | 1.31 1.33", "C1 | -1.10 1.10 -1.21 | -0.01 0.01 0.01 | 0.04 0.00 | -2.59 -2.65", "C2 | 1.21 1.10 1.10 | -0.01 0.01 0.01 | 0.04 0.00 | -2.59 -2.65", "C3 | -1.10 -1.21 1.10 | -0.01 0.01 0.01 | 0.04 0.00 | -2.59 -2.65", "C4 | 1.23 -1.23 -1.23 | -0.04 0.04 0.03 | 0.30 0.00 | -2.38 -2.65", "Si1 | -2.14 2.14 -0.06 | 0.00 0.00 0.00 | 0.01 0.00 | 2.85 2.86", "Si2 | -2.14 -0.06 2.14 | 0.00 0.00 0.00 | 0.01 0.00 | 2.85 2.86", "Si3 | 2.24 -2.24 -0.02 | -0.01 0.01 -0.04 | 0.03 0.00 | 2.85 2.86", "C5 | 3.32 -1.14 -3.32 | 0.00 0.00 0.00 | 0.04 0.00 | -2.81 -2.86", "C6 | 1.14 -3.32 -3.32 | 0.00 0.00 0.00 | 0.04 0.00 | -2.81 -2.86", "C7 | 3.32 -3.32 -1.14 | 0.00 0.00 0.00 | 0.04 0.00 | -2.81 -2.86"]}, "curves_in_HSE06": {"columns": "x | Q in u½Å | the cell's energy in eV above its own minimum, of Ga_Si(0) | of Ga_Si(-1). Brackets mark a point that the curve leaves out, as one charge's electrons are changing their state there or before it, and a dash one that wasn't obtained.", "points": ["-3.90 | -3.31 | 2.593 | 5.059", "-2.87 | -2.43 | 1.398 | 3.341", "-1.90 | -1.61 | 0.607 | 1.980", "-0.96 | -0.82 | 0.153 | 0.961", "0.00 | 0.00 | 0.000 | 0.265", "0.25 | 0.21 | 0.009 | 0.152", "0.50 | 0.42 | 0.037 | 0.069", "0.75 | 0.64 | 0.081 | 0.018", "1.00 | 0.85 | (0.110) | 0.000", "1.71 | 1.45 | (0.261) | 0.153", "2.40 | 2.03 | (0.725) | 0.625", "3.04 | 2.58 | (1.518) | 1.430", "3.67 | 3.12 | (2.713) | 2.638"]}, "host_crystal": {"primitive_cell_Å": ["2.1783 -2.1783 0.0000", "-2.1783 0.0000 -2.1783", "2.1783 2.1783 0.0000"], "supercell_matrix": [[-3, 0, 3], [-3, 0, -3], [-3, -6, -3]], "nearest_image_Å": 13.1, "means_over_directions_in_r²SCAN": {"optical_permittivity": 6.55, "static_permittivity": 9.86, "mean_longitudinal_optical_phonon_meV": 121}, "masses_of_one_band_and_valley_in_HSE06": {"electron": {"density_of_states": 0.32, "harmonic_mean": 0.28}, "hole": {"density_of_states": 1.7, "harmonic_mean": 0.46}}}, "notes_on_the_results": {"notes_with_values_in_HSE06_unless_they_name_another_method": ["In r²SCAN a carrier spread over the cell on relaxing, so there are no values."]}, "run_times": ["HSE06 relaxation and search for lower electronic states in our DFT code, 3 runs (216 atoms): 32 to 34 s each on one H100.", "HSE06 in our DFT code: both charges' relaxations, the points of both curves, and the searches for lower electronic states (216 atoms): 293 s on one H100.", "HSE06 relaxation of the perfect supercell, and band edges in the primitive cell, in our DFT code (216 atoms): 14 s on one H200.", "HSE06 electron–phonon couplings with the band edges in our DFT code (216 atoms): 97 s on one H100.", "DD-r²SCAN in our DFT code: both charges' relaxations, the points of both curves, and the searches for lower electronic states (216 atoms): 370 s on one H100.", "DD-r²SCAN relaxation of the perfect supercell, and band edges in the primitive cell, in our DFT code (216 atoms): 19 s on one H200.", "HISS in our DFT code: both charges' relaxations, the points of both curves, and the searches for lower electronic states (216 atoms): 383 s on one H100.", "HISS relaxation of the perfect supercell, and band edges in the primitive cell, in our DFT code (216 atoms): 27 s on one H200.", "r²SCAN in our DFT code: both charges' relaxations, the points of both curves, and the searches for lower electronic states (216 atoms): 1,120 s on 32 vCPUs (AMD EPYC 9755).", "r²SCAN relaxation of the perfect supercell, and band edges in the primitive cell, in our DFT code (216 atoms): 22 s on 32 vCPUs (AMD EPYC)."]}